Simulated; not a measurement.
{"formula": "C26H31N3O6", "space_group": "P1", "property": "spin–orbit splittings at the band edges", "method": {"name": "r²SCAN with spin–orbit coupling", "program": "dft", "known_error": "In our tests on 11 semiconductors with no atom heavier than tellurium, r²SCAN's split-off energies were typically 5% under the measured ones (in Carrier and Wei, arXiv:cond-mat/0403409), while its gaps are usually too narrow, and its spin splittings have had only one test against measurement (Sakano et al., arXiv:1205.3005)."}, "notes": ["The bands, and so the gap, were made self-consistent with spin–orbit coupling, with no atom moved.", "Coordinates of k are in the reciprocal axes of the conventional cell.", "The remaining notes are on the crystal's structure and ground state.", "In a crystal of molecules, the gap in r²SCAN+rVV10 was typically 35 to 45% narrower than by G₀W₀ in our tests."], "caution": "The crystal's structure or ground state is in some doubt; see the notes after the results.", "structure": {"cell": {"a": 8.76, "b": 9.146, "c": 9.341, "alpha": 109.93, "beta": 109.77, "gamma": 106.42}, "sites": [["C", "1a", 0, 0, 0], ["C", "1a", -0.0091, 0.1745, 0.5763], ["C", "1a", 0.0181, 0.1161, 0.6983], ["C", "1a", 0.1011, 0.1815, 0.4985], ["C", "1a", 0.1524, 0.5284, 0.959], ["C", "1a", 0.1601, 0.0717, 0.7453], ["C", "1a", 0.24, 0.1333, 0.5432], ["C", "1a", 0.2714, 0.081, 0.6692], ["C", "1a", 0.3411, 0.8982, 0.0251], ["C", "1a", 0.4082, 0.6753, 0.8468], ["C", "1a", 0.4204, 0.7704, 0.0218], ["C", "1a", 0.401, 0.5356, 0.4332], ["C", "1a", 0.4421, 0.7032, 0.4582], ["C", "1a", 0.5324, 0.5034, 0.5348], ["C", "1a", 0.6133, 0.8645, 0.1704], ["C", "1a", 0.6216, 0.4305, 0.1186], ["C", "1a", 0.6119, 0.8365, 0.5911], ["C", "1a", 0.6922, 0.0195, 0.639], ["C", "1a", 0.7018, 0.6359, 0.6696], ["C", "1a", 0.7368, 0.8054, 0.7021], ["C", "1a", 0.8134, 0.4693, 0.237], ["C", "1a", 0.8184, 0.3684, 0.3364], ["C", "1a", 0.8389, 0.2736, 1.0011], ["C", "1a", 0.8949, 0.0999, 0.7809], ["C", "1a", 0.9305, 0.6628, 0.3615], ["C", "1a", 0.9519, 0.8633, 0.0528], ["H", "1a", 0.0045, 0.771, 0.0113], ["H", "1a", 0.016, 0.9295, 0.1939], ["H", "1a", 0.0691, 0.6892, 0.4421], ["H", "1a", 0.0775, 0.2228, 0.4005], ["H", "1a", 0.1849, 0.0304, 0.8427], ["H", "1a", 0.2169, 0.3836, 0.0802], ["H", "1a", 0.2051, 0.8351, 0.9155], ["H", "1a", 0.2677, 0.605, 0.7429], ["H", "1a", 0.3234, 0.1347, 0.48], ["H", "1a", 0.2698, 0.4278, 0.3333], ["H", "1a", 0.3373, 0.9558, 0.1464], ["H", "1a", 0.3824, 0.0476, 0.7083], ["H", "1a", 0.3468, 0.7314, 0.376], ["H", "1a", 0.429, 1.0029, 0.0165], ["H", "1a", 0.4639, 0.5824, 0.8454], ["H", "1a", 0.4855, 0.77, 0.8206], ["H", "1a", 0.5026, 0.3707, 0.5082], ["H", "1a", 0.5313, 0.2916, 0.0422], ["H", "1a", 0.569, 0.4937, 0.1985], ["H", "1a", 0.616, 0.9332, 0.293], ["H", "1a", 0.622, 0.483, 0.0297], ["H", "1a", 0.6693, 0.7737, 0.1792], ["H", "1a", 0.6984, 0.9594, 0.15], ["H", "1a", 0.7465, 0.2285, 0.2492], ["H", "1a", 0.754, 0.4014, 0.4161], ["H", "1a", 0.8005, 0.6047, 0.7429], ["H", "1a", 0.8059, 0.7895, -0.0033], ["H", "1a", 0.8751, 0.7081, 0.4467], ["H", "1a", 0.884, 0.2136, 0.5426], ["H", "1a", 0.9349, 0.7368, 0.2916], ["H", "1a", 0.9588, 0.4052, 0.4235], ["O", "1a", 0.0399, 0.54, 0.8498], ["O", "1a", 0.1314, 0.1439, 0.1028], ["O", "1a", 0.3289, 0.6404, 0.0628], ["O", "1a", 0.6269, 0.0991, 0.579], ["O", "1a", 0.7003, 0.1456, 0.9484], ["O", "1a", 0.9086, 0.4306, 0.1343], ["N", "1a", 0.1168, 0.3971, 1.0001], ["N", "1a", 0.8914, 0.9618, 0.8335], ["N", "1a", 0.9448, 0.267, 0.9194]], "relaxed_in": "r²SCAN+rVV10", "starting_structure": "a measured one from the Crystallography Open Database"}, "values": {"r²SCAN_gap_without_the_coupling_eV": 3.05, "r²SCAN_gap_with_the_coupling_eV": 3.05, "valence_top_at": "zone-boundary point k = (0.5, 0, −0.5)", "conduction_bottom_at": "zone-boundary point k = (0.5, 0.5, −0.5)", "valence_spin_splitting_meV": 0, "valence_spin_splitting_coefficient_α_eV_Å": "under 0.05", "conduction_spin_splitting_meV": 0, "conduction_spin_splitting_coefficient_α_eV_Å": "under 0.05"}, "ground_state": {"method": "r²SCAN+rVV10", "program": "dft", "energy_above_hull_meV_per_atom": 176, "magnetic_order": "none"}, "notes_on_the_results": {"notes": ["Without the coupling, neither edge is a threefold level that lies clear of the other bands, so no split-off energy is given.", "Spins at the valence edge: the band's two branches lie within 1 meV of each other. Near the zone-boundary point k = (0.5, 0, −0.5) they have no splitting that is linear in k, or one with a coefficient under 0.05 eV Å.", "Spins at the conduction edge: the band's two branches lie within 1 meV of each other. Near the zone-boundary point k = (0.5, 0.5, −0.5) they have no splitting that is linear in k, or one with a coefficient under 0.05 eV Å.", "The remaining notes are on the crystal's structure and ground state.", "The crystal's relaxation moved far from the starting structure.", "Its volume ends 6% smaller than in the measured structure from which it began. The calculation leaves out thermal and zero-point expansion."]}, "run_times": {"this_property": ["r²SCAN single point, 2 runs (66 atoms): 13 s (3×3×3 k-mesh) and 30 s (80 k-points) on 16 vCPUs (AMD EPYC).", "r²SCAN single point with band energies, 3 runs (66 atoms, 3×3×3 k-mesh): from 22 s (bands at 30 k-points) to 65 s (bands at 60 k-points) on 16 vCPUs, summing to 2.0 min.", "r²SCAN+SOC single point with band energies (66 atoms, 3×3×3 k-mesh, with a search for the band edges over many further k-points): 2.0 min on 16 vCPUs (AMD EPYC).", "Together these used 77 vCPU-minutes."]}}